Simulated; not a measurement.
{"formula": "Na3GaNp3S8", "space_group": "R-3m", "property": "Bader charges", "method": {"name": "r²SCAN, with Bader's analysis of the density", "program": "our DFT code", "known_error": "In our tests on over 100 crystals, our DFT code's and VASP's mean charges of an element differed by 0.01 e in the median, and by about 0.3 e at most, in perchlorates, where our DFT code's match a calculation with all the electrons."}, "notes": ["Sites are numbered by element in the order of the structure's list, and are given only where an element's atoms differ by 0.05 e or more.", "A Bader charge is not an oxidation state: in a salt it's usually smaller, and in an alloy it also counts how the atoms share the space.", "Our own script averages the atoms' charges, and gives any maximum of the density on a bond between two like atoms of a non-metal or metalloid to those atoms.", "Electrons between the atoms, as in an electride, count as an atom's unless the density has a maximum there.", "The values leave out spin–orbit coupling.", "The remaining notes are on the crystal's structure and ground state.", "A partly filled 5f shell has several states in r²SCAN, and a calculation can end in one that is up to 0.1 eV per atom above the lowest, with another gap and another ranking of the magnetic orders.", "The ground state's moments on neptunium are the spins alone, without the orbital moments that spin–orbit coupling brings. The real moments on neptunium, and their order, may be quite different, or they may vanish.", "r²SCAN puts the filled 5f levels of neptunium too high and the empty ones too low, which can close a gap, and then makes its magnetic order unreliable.", "r²SCAN can give a metal moments that are too large, or that the real one lacks, and can choose the wrong order."], "caution": "The crystal's structure or ground state is in some doubt; see the notes after the results.", "structure": {"cell": {"a": 7.954, "c": 19.855}, "sites": [["Na", "9d", 0.5, 0, 0.5], ["Ga", "3a", 0, 0, 0], ["Np", "9e", 0.5, 0, 0], ["S", "6c", 0, 0, 0.256], ["S", "18h", 0.1535, 0.8465, 0.071]], "relaxed_in": "r²SCAN", "starting_structure": "a calculated one from the Alexandria database"}, "values": {"mean_charges_e": {"Na": 0.87, "Ga": 1.35, "Np": 1.94, "S": -1.22}, "charges_of_unlike_sites_e": {"S1": -1.3, "S2": -1.2}, "mean_basin_volumes_Å3": {"Na": 9.5, "Ga": 11.3, "Np": 20.5, "S": 32.2}}, "ground_state": {"method": "r²SCAN", "program": "our DFT code", "energy_above_hull_meV_per_atom": 89, "magnetic_order": "ferromagnetic", "kind_of_order_is_decided_in_this_method": false}, "notes_on_the_results": {"notes": ["The remaining notes are on the crystal's structure and ground state.", "The magnetic order is undecided, since the lowest states are too close to rank with confidence."]}, "run_times": {"this_property": ["Our DFT code, r²SCAN single point with Bader charges (15 atoms, 400 k-points, spin-polarised): 62 s on 16 vCPUs (AMD EPYC)."]}}